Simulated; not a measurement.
{"formula": "C12H18NiO4", "space_group": "P-1", "property": "orbital make-up of the electronic states", "method": {"name": "r²SCAN+rVV10, with Löwdin's projections of the states", "program": "our DFT code", "known_error": "In our tests on 61 crystals, our DFT code and VASP agreed within 0.05 eV on a centre and 1 point on a share nine times in ten, but another choice of orbitals often changes a share by 10 to 60% of itself, and typically moves a centre by 0.1 eV, or by 0.3 for an early metal's d and 0.7 for a metal's p."}, "notes": ["Our DFT code projects the states on free atoms' orbitals, made orthogonal by Löwdin's method, and our own script averages over energy, so counts and shares are approximate.", "A shell's centre is the mean energy of the middle 80% of its filled states, over all its element's atoms, and its marks are the means around their 10% and 90% points. Its count includes its share of the bonds, so a formally empty shell has one too.", "What a shell has below the lowest energy that is counted, as in the 2s bands of N, O and F, is left out, so its count can be short.", "Energies are from the valence-band top, and states are counted down to −12 eV. A shell may have gaps between its marks, so its centre is a mean and needn't be a level. Weight in a distant band can pull a mark far out, and the centre too.", "The shares of the highest filled and the lowest empty state are means over any states that are degenerate with them. Those within 0.3 eV can differ, since a flatter band nearby can outweigh that state.", "The rest of the states lies in shells that aren't named, such as most elements' outer s, or in no orbital, as between the atoms. Most metals' empty p shells aren't projected on, so their neighbours' counts and shares take in part of that weight."], "caution": "The crystal's structure or ground state is in some doubt; see the notes after the results.", "structure": {"cell": {"a": 4.998, "b": 7.856, "c": 8.505, "alpha": 111.83, "beta": 91.84, "gamma": 107.03}, "sites": [["Ni", "1a", 0, 0, 0], ["H", "2i", 0.0742, 0.7908, 0.5711], ["H", "2i", 0.0769, 0.599, 0.7074], ["H", "2i", 0.2014, 0.5549, 0.0988], ["H", "2i", 0.1059, 0.0318, 0.6971], ["H", "2i", 0.2892, 0.9801, 0.5222], ["H", "2i", 0.2637, 0.5489, 0.5316], ["H", "2i", 0.3397, 0.4879, 0.7055], ["H", "2i", 0.4008, 0.7055, 0.3073], ["H", "2i", 0.427, 0.3282, 0.874], ["C", "2i", 0.2239, 0.9379, 0.6278], ["C", "2i", 0.2828, 0.5939, 0.6705], ["C", "2i", 0.3316, 0.861, 0.1585], ["C", "2i", 0.3763, 0.6868, 0.1731], ["C", "2i", 0.4723, 0.9541, 0.7446], ["C", "2i", 0.4971, 0.2099, 0.2375], ["O", "2i", 0.1134, 0.824, 0.0528], ["O", "2i", 0.2924, 0.21, 0.143]], "relaxed_in": "r²SCAN+rVV10", "starting_structure": "a measured one from the Crystallography Open Database"}, "values": {"filled_shells": {"Ni 3d": {"electrons_per_atom": 8.4, "centre_eV": -1.21, "lower_mark_eV": -4.9, "upper_mark_eV": -0.2}, "H 1s": {"electrons_per_atom": 0.6, "centre_eV": -5.84, "lower_mark_eV": -8.7, "upper_mark_eV": -4.2}, "C 2p": {"electrons_per_atom": 2.8, "centre_eV": -5.89, "lower_mark_eV": -8.8, "upper_mark_eV": -2.7}, "O 2p": {"electrons_per_atom": 4.6, "centre_eV": -5.32, "lower_mark_eV": -9.2, "upper_mark_eV": -1.9}}, "shares_within_0.3_eV_of_the_valence_band_top_percent": {"Ni 3d": 60, "O 2p": 19, "C 2p": 17, "H 1s": 2, "the rest": 2}, "shares_within_0.3_eV_of_the_conduction_band_bottom_percent": {"Ni 3d": 60, "O 2p": 28, "C 2p": 5, "H 1s": 1, "the rest": 6}, "shares_of_the_highest_filled_state_percent": {"Ni 3d": 59, "O 2p": 19, "C 2p": 19, "H 1s": 2, "the rest": 2}, "shares_of_the_lowest_empty_state_percent": {"Ni 3d": 61, "O 2p": 27, "C 2p": 4, "H 1s": 1, "the rest": 7}}, "ground_state": {"method": "r²SCAN+rVV10", "program": "our DFT code", "energy_above_hull_meV_per_atom": 131, "magnetic_order": "none"}, "notes_on_the_results": {"notes": ["The remaining notes are on the crystal's structure and ground state.", "Its volume ends 9% smaller and its cell's c ends 6% shorter than in the measured structure from which it began. The calculation leaves out thermal and zero-point expansion.", "In our tests on crystals of molecules, so narrow a gap in r²SCAN+rVV10 was typically 40 to 50% narrower than HSE06's."]}, "run_times": {"this_property": ["Our DFT code, r²SCAN+rVV10 single point with density of states (35 atoms, 96 k-points, 672-point k-mesh for the density of states): 53 s on 16 vCPUs (AMD EPYC)."]}}